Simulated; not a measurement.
{"formula": "AgGaTe2", "space_group": "I-42d", "property": "relaxed structure and ground state", "method": {"name": "optB88-vdW", "program": "VASP 6.6.1", "in_general": "The crystal is relaxed with density functional theory in VASP, a plane-wave PAW code, using optB88-vdW, a nonlocal van der Waals functional, with spin. DFT starts from a learned potential's guess (PET-MAD or PET-OMat) where that lies near the starting structure, and from the starting structure too where the guess goes far. A few collinear magnetic orders are tried wherever a moment survives, and the relaxation keeps the starting symmetry unless such an order lowers it. All this is at 0 K, for perfectly ordered crystals, without zero-point energy, spin–orbit coupling or a Hubbard U. VASP gives the energies, forces and stresses, and our own optimiser moves the atoms and the cell, with the stress corrected for the finite cutoff.", "caveats": ["Spin–orbit coupling, which is left out, may narrow or close this gap. In our tests on 257 tellurides, pooled over methods from PBE and r²SCAN to hybrids and G₀W₀, it took 0.2 eV off the gap in the median, and up to 0.6."]}, "structure": {"cell": {"a": 6.402, "c": 12.272}, "sites": [["Ag", "4a", 0, 0, 0], ["Ga", "4b", 0, 0, 0.5], ["Te", "8d", 0.2655, 0.25, 0.125]], "relaxed_in": "optB88-vdW", "starting_structure": "a measured one from the Crystallography Open Database", "before_relaxation": {"space_group": "I-42d", "cell": {"a": 6.288, "c": 11.94}, "sites": [["Ag", "4a", 0, 0, 0], ["Ga", "4b", 0, 0, 0.5], ["Te", "8d", 0.26, 0.25, 0.125]]}}, "values": {"volume_Å3_per_atom": 31.44, "density_g_per_cm3": 5.71, "formation_energy_eV_per_atom": -0.238, "band_gap_eV": 0.08, "least_direct_gap_eV": 0.08, "magnetic_order": "none"}, "measured": ["Measured at an unlisted temperature: a = 6.288 Å and c = 11.940 Å (Hahn et al., Zeitschrift für anorganische und allgemeine Chemie, 1953; COD 1509354). The relaxed volume is 6.5% larger. In the measured cell, the relaxed fractional coordinates put every atom within 0.04 Å of its measured place."], "notes_on_the_results": {"notes": ["Relaxed AgGaTe₂: space group I-42d, 8 atoms in the primitive cell, 31.44 Å³ per atom, 5.71 g/cm³", "Neighbours: Ag has 4 Te at 2.79 Å [AgTe₄ tetrahedron]. Ga has 4 Te at 2.68 Å [GaTe₄ tetrahedron]. Te has 2 Ga at 2.68 Å and 2 Ag at 2.79 Å.", "Formation energy: −0.238 eV per atom, from fcc Ag (space group Fm-3m), α-Ga (space group Cmce) and trigonal Te (space group P3_121).", "Magnetism: no moments. No lower state came from starting with parallel spins.", "Band gap (optB88-vdW): 0.08 eV, direct, at Γ. Spin–orbit coupling, which is left out, may narrow or close this gap. In our tests on 257 tellurides, pooled over methods from PBE and r²SCAN to hybrids and G₀W₀, it took 0.2 eV off the gap in the median, and up to 0.6."]}, "run_times": {"this_calculation": ["VASP, optB88-vdW single point, 4 runs (8 atoms): from 38 s (5×5×5 k-mesh, light settings) to 85 s (200 k-points) on 16 vCPUs, summing to 3.8 min.", "The learned potential PET-OMat, finite-difference Hessian to precondition DFT's relaxation (8 atoms): 8 s on 4 vCPUs (Intel Xeon).", "VASP, optB88-vdW relaxation (8 atoms, 75 k-points, 3 steps): 2.7 min on 16 vCPUs (AMD EPYC).", "VASP, optB88-vdW single point with band energies (8 atoms, 200 k-points, bands at 70 k-points): 2.6 min on 16 vCPUs (AMD EPYC).", "Together these used 2.4 vCPU-hours."]}}